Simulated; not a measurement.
{"formula": "Sc4Ru2RhGa", "space_group": "R-3m", "property": "Bader charges", "method": {"name": "r²SCAN, with Bader's analysis of the density", "program": "our DFT code", "known_error": "In our tests on over 100 crystals, our DFT code's and VASP's mean charges of an element differed by 0.01 e in the median, and by about 0.3 e at most, in perchlorates, where our DFT code's match a calculation with all the electrons."}, "notes": ["A Bader charge is not an oxidation state: in a salt it's usually smaller, and in an alloy it also counts how the atoms share the space.", "Our own script averages the atoms' charges, and gives any maximum of the density on a bond between two like atoms of a non-metal or metalloid to those atoms.", "Electrons between the atoms, as in an electride, count as an atom's unless the density has a maximum there."], "values": {"mean_charges_e": {"Sc": 1.5, "Ru": -1.69, "Rh": -1.63, "Ga": -1.01}, "mean_basin_volumes_Å3": {"Sc": 10.4, "Ru": 24.6, "Rh": 23.1, "Ga": 21.0}}, "structure": {"cell": {"a": 4.555, "c": 22.509}, "sites": [["Sc", "6c", 0, 0, 0.1216], ["Sc", "6c", 0, 0, 0.3729], ["Ru", "6c", 0, 0, 0.2486], ["Rh", "3a", 0, 0, 0], ["Ga", "3b", 0, 0, 0.5]], "relaxed_in": "r²SCAN", "starting_structure": "a calculated one from the Alexandria database"}, "ground_state": {"method": "r²SCAN", "program": "our DFT code", "energy_above_hull_meV_per_atom": 27, "magnetic_order": "none"}, "run_times": {"this_property": ["Our DFT code, r²SCAN single point with Bader charges (8 atoms, 864 k-points): 27 s on 4 vCPUs (AMD EPYC)."]}}